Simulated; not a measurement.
{"formula": "BaCuInF7", "space_group": "C2/c", "property": "relaxed structure and formation energy", "method": {"name": "r²SCAN", "program": "dft", "known_error": "On oxides and halides in our tests, it missed measured formation enthalpies by 0.07 eV per atom and volumes by 1% on average. Its competing phases and elements may have used any of our builds. Put on one zero, their energies agreed within 0.13 meV per atom in nine of ten, but about one magnetic run in fifty ended in another state."}, "notes": ["A learned potential took the relaxation's first steps, and DFT finished it. No distortion of lower symmetry was looked for, except any that an order of spins or orbitals brings, so the crystal may be unstable against one.", "The hull is built from a list of measured and predicted phases of these elements, in the same method. Most of those were relaxed by a learned potential and then loosely by DFT, which in a few left the potential's cell as it was.", "In our tests the cohesive energies of 22 transition metals missed by 0.4 eV per atom on average, and a compound carries its elements' errors in proportion.", "A label such as F1 counts that element's sites, in the structure's order.", "The formation energy is relative to bcc Ba, fcc Cu, tetragonal In and F₂ molecules.", "Our list of phases has no other structure of this formula, so none was compared.", "The relaxed crystal is itself among the listed phases, one from the Materials Project.", "Its gap is called direct or indirect in the zone of the magnetic cell, which is twice as large as the crystal's primitive cell and folds its bands.", "r²SCAN can choose the wrong magnetic order, or give one to a crystal that really has none."], "caution": "Some of these results are doubtful; see the notes after them.", "values": {"formation_energy_eV_per_atom": -2.958, "energy_above_hull_meV_per_atom": 9, "cohesive_energy_eV_per_atom": 4.41, "band_gap_eV": 2.21, "gap_is_direct": true, "least_direct_gap_eV": 2.21, "density_g_per_cm3": 5.23, "volume_Å3_per_atom": 14.25, "magnetic_order": "antiferromagnetic", "kind_of_order_is_decided_in_this_method": false, "net_moment_μB_per_formula_unit": 0.0, "dimensions_of_bonding": 3, "is_polar": false, "nearest_neighbours_Å": {"Cu–F": 1.86, "In–F": 2.02, "Ba–F": 2.68}, "neighbours": {"Ba": "8 F at 2.68 to 2.77 Å [BaF₈ cube; 2 more F at 3.25 Å]", "Cu": "6 F (2 at 1.86, 2 at 1.96 and 2 at 2.46 Å)", "In": "6 F (2 at 2.02, 2 at 2.10 and 2 at 2.15 Å) [InF₆ octahedron, angles 78 to 102°]", "F1": "2 In at 2.15 Å (128° apart) and 2 Cu at 2.46 Å", "F2": "1 Cu at 1.86 Å and 2 Ba at 2.68 and 2.71 Å", "F3": "1 In at 2.02 Å and 2 Ba at 2.73 and 2.77 Å", "F4": "1 Cu at 1.96 Å and 1 In at 2.10 Å (Cu–F–In 113°)"}, "shortest_distances_of_other_pairs_Å": {"Cu–In": 3.39, "In–In": 3.87, "Cu–Cu": 3.97, "Ba–Cu": 3.99}, "lowest_mixture_of_other_formulas": [{"formula": "Ba3In2F12", "space_group": "P4/mbm", "share_of_atoms": 0.425, "formation_energy_eV_per_atom": -3.603, "structure_is_from": "the Materials Project"}, {"formula": "CuF2", "space_group": "P2_1/c", "share_of_atoms": 0.3, "formation_energy_eV_per_atom": -1.833, "structure_is_from": "the Materials Project"}, {"formula": "BaIn2F8", "space_group": "C2/m", "share_of_atoms": 0.275, "formation_energy_eV_per_atom": -3.22, "structure_is_from": "Alexandria"}], "energy_above_that_mixture_meV_per_atom": 9}, "structure": {"cell": {"a": 9.583, "b": 9.581, "c": 7.747, "beta": 126.76}, "sites": [["Ba", "4e", 0, 0.3882, 0.25], ["Cu", "4c", 0.25, 0.25, 0], ["In", "4a", 0, 0, 0], ["F", "4e", 0, 0.9019, 0.25], ["F", "8f", 0.116, 0.3848, 0.0101], ["F", "8f", 0.1428, 0.1532, 0.4962], ["F", "8f", 0.2255, 0.1233, 0.1797]], "relaxed_in": "r²SCAN", "before_relaxation": {"source": "a calculated one from the Materials Project", "space_group": "C2/c", "cell": {"a": 9.66, "b": 9.705, "c": 7.887, "beta": 125.04}, "sites": [["Ba", "4e", 0, 0.3843, 0.25], ["Cu", "4c", 0.25, 0.25, 0], ["In", "4a", 0, 0, 0], ["F", "4e", 0, 0.9039, 0.25], ["F", "8f", 0.1151, 0.3878, 0.0058], ["F", "8f", 0.1462, 0.1504, 0.4966], ["F", "8f", 0.2163, 0.1289, 0.1748]]}}, "notes_on_the_results": {"notes": ["The lowest orders that were compared lie within 1 meV per magnetic atom of each other, so in this method the crystal would order only below about 10 K, if at all, unless other pairs of spins couple more strongly.", "Through its 8 F, Ba shares edges with 4 Ba, and corners with 4 Cu and 4 In. Through its 6 F, Cu shares edges with 2 In, and corners with 4 Ba, 2 Cu (Cu–F–Cu 107°) and 2 In. Through its 6 F, In shares edges with 2 Cu, and corners with 4 Ba, 2 Cu and 2 In (In–F–In 128°).", "The magnetic order is undecided, since the lowest states are too close to rank with confidence.", "The gap depends on the order: in r²SCAN and on the same k-points, another state, with a net moment of 1.0 μB per formula unit, has a gap that is 0.13 eV narrower.", "Without a U, the gap in r²SCAN of a compound with moments on an open d shell can be several times too narrow."]}, "run_times": {"relaxation_and_ground_state": ["r²SCAN single point, 3 runs (20 atoms, 32 k-points): from 9 s (light settings) to 29 s (spin-polarised) on 4 vCPUs (AMD EPYC), summing to 51 s.", "r²SCAN single point, 7 runs (spin-polarised): from 6 s (20 atoms, 32 k-points, light settings) to 39 s (40 atoms, 64 k-points) on 16 vCPUs (AMD EPYC), summing to 1.9 min.", "r²SCAN relaxation (20 atoms, 32 k-points, spin-polarised, 6 steps): 16 s on 16 vCPUs (AMD EPYC).", "r²SCAN single point with band energies, 2 runs (40 atoms, 64 k-points, spin-polarised): 50 s (bands at 20 k-points) and 71 s (bands at 64 k-points) on 16 vCPUs (AMD EPYC).", "Together these used 71 vCPU-minutes."]}}